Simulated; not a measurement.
{"formula": "RbMnCl3·2H2O", "space_group": "P-1", "property": "effective masses", "method": {"name": "r²SCAN+U without spin–orbit coupling or phonons, as the bare bands' conductivity masses, averaged over each edge's carriers at 300 K", "program": "The DFT code and BoltzTraP2 26.3.1"}, "notes": ["A carrier's mass is the harmonic mean over directions.", "The distance to the next band is the least at one k-point, among the states within 0.1 eV of the edge.", "The moments are held in their order, which a real crystal may have lost at 300 K. Another order, even of nearly the same energy, can halve or double a heavy mass.", "Values are capped at 50 mₑ. A heavier mass is only rough, and the interpolation's noise can make it far too light.", "These masses can depend strongly on the U, and with the same U two codes differed by a quarter in one of our tests. Real carriers in such a crystal may hop as small polarons, which are left out.", "The remaining notes are on the crystal's structure and ground state.", "In our tests on five chlorides and bromides, the gap in r²SCAN with a U was up to 1.5 eV too narrow.", "r²SCAN+U can choose the wrong magnetic order, or give one to a crystal that really has none."], "caution": "Some of these results are doubtful; see the notes after them.", "values": {"electron_mass_mₑ": 0.49, "electron_masses_by_direction_mₑ": {"at 17° from a": 0.45, "at 12° from [1−11]": 0.5, "at 18° from [111]": 0.53}, "electron_density_of_states_mass_mₑ": 0.46, "effective_density_of_conduction_states_at_300_K_per_cm3": 7.8e+18, "distance_to_the_next_conduction_band_of_its_spin_eV": 0.11, "hole_mass_mₑ": 37, "hole_masses_by_direction_mₑ": {"at 12° from [1−1−1]": 21, "at 13° from [110]": 37, "at 19° from [101]": "over 50"}, "hole_density_of_states_mass_mₑ": 13, "effective_density_of_valence_states_at_300_K_per_cm3": 1.2e+21, "distance_to_the_next_valence_band_of_its_spin_eV": 0.12}, "structure": {"cell": {"a": 6.579, "b": 7.024, "c": 8.997, "alpha": 91.91, "beta": 108.27, "gamma": 113.06}, "sites": [["Rb", "2i", 0.24, 0.0642, 0.3291], ["Mn", "2i", 0.4989, 0.3309, 0.8308], ["O", "2i", 0.2487, 0.7523, 0.999], ["O", "2i", 0.2439, 0.4251, 0.6701], ["H", "2i", 0.0866, 0.7164, 0.9907], ["H", "2i", 0.1239, 0.4544, 0.694], ["H", "2i", 0.2491, 0.4735, 0.5704], ["H", "2i", 0.2687, 0.8158, 0.9065], ["Cl", "2i", 0.2601, 0.5801, 0.3465], ["Cl", "2i", 0.2545, 0.2816, 0.0085], ["Cl", "2i", 0.2728, 0.9533, 0.693]], "relaxed_in": "r²SCAN+U (U = 1.7 eV on Mn)", "starting_structure": "a measured one from the Crystallography Open Database"}, "ground_state": {"method": "r²SCAN+U", "program": "dft", "energy_above_hull_meV_per_atom": 0, "magnetic_order": "antiferromagnetic"}, "notes_on_the_results": {"notes": ["Holes: 20.6 mₑ at 12° from [1−1−1], 36.8 at 13° from [110] and 210 at 19° from [101], with a harmonic mean of 37.2. Their density-of-states mass, with all bands and valleys, is 13.1 mₑ. At the edge's own wavevector, the next band of its spin lies 0.20 eV lower. Among the states within 0.1 eV of the edge, that vertical distance falls to about 0.12 eV.", "The magnetic cell is twice as large as the crystal's primitive cell. That folds the bands, so the next band can be the same one, brought from another wavevector."], "on_the_method": {"known_error": "We have no test on magnets or on bands as narrow as its holes', whose masses depend strongly on the functional and the U, and whose real carriers often hop as small polarons."}}, "run_times": {"this_property": ["r²SCAN+U single point with band energies, 7 runs (44 atoms, 72 k-points, spin-polarised): from 31 s (bands at 1 k-point) to 3.0 min (bands at 320 k-points) on 16 vCPUs (AMD EPYC), summing to 10 min.", "BoltzTraP2, band interpolation and Boltzmann transport (44 atoms, 16 bands, 384 irreducible k-points): 29 s on 4 vCPUs (AMD EPYC).", "Together these used 2.8 vCPU-hours."]}}